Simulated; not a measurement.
{"formula": "LaRuZn2", "space_group": "C2/c", "property": "orbital make-up of the electronic states", "method": {"name": "r²SCAN, with Löwdin's projections of the states", "program": "our DFT code", "known_error": "In our tests on 61 crystals, our DFT code and VASP agreed within 0.05 eV on a centre and 1 point on a share nine times in ten, but another choice of orbitals often changes a share by 10 to 60% of itself, and typically moves a centre by 0.1 eV, or by 0.3 for an early metal's d and 0.7 for a metal's p."}, "notes": ["Our DFT code projects the states on free atoms' orbitals, made orthogonal by Löwdin's method, and our own script averages over energy, so counts and shares are approximate.", "A shell's centre is the mean energy of the middle 80% of its filled states, over all its element's atoms, and its marks are the means around their 10% and 90% points. Its count includes its share of the bonds, so a formally empty shell has one too.", "In our tests against measurement (in arXiv:1505.05245 and arXiv:2007.11150), r²SCAN put the d states of Zn and Cd 1.6 to 3.2 eV too high.", "Energies are from the Fermi level, and states are counted down to −12 eV, or −17 for La 5d and Zn 3d. A shell may have gaps between its marks, so its centre is a mean and needn't be a level. Weight in a distant band can pull a mark far out, and the centre too.", "Densities of states are of both spins, and are converged to about 5%, except beside narrow peaks and in dips. Those at the Fermi level are averaged over about 0.1 eV, so beside a steep edge they take in its tail.", "The d shell of La is wide enough to take in part of the neighbours' states, so its weight in the filled states and at the Fermi level can be too high.", "The f shell of La is empty in the free atom, so its count is mixed in from other states, and its weight in the filled states and at the Fermi level depends much on the projection."], "caution": "Some of these results are doubtful; see the notes after them.", "structure": {"cell": {"a": 6.112, "b": 11.452, "c": 4.928, "beta": 114.64}, "sites": [["La", "4e", 0, 0.1354, 0.25], ["Ru", "4e", 0, 0.7893, 0.25], ["Zn", "8f", 0.1051, 0.4038, 0.0471]], "relaxed_in": "r²SCAN", "starting_structure": "a calculated one from the Open Quantum Materials Database"}, "values": {"filled_shells": {"La 5d": {"electrons_per_atom": 2.5, "centre_eV": -2.36, "lower_mark_eV": -5.3, "upper_mark_eV": -0.5}, "La 4f": {"electrons_per_atom": 0.3, "centre_eV": -1.54, "lower_mark_eV": -3.3, "upper_mark_eV": -0.3}, "Ru 4d": {"electrons_per_atom": 7.6, "centre_eV": -2.0, "lower_mark_eV": -3.7, "upper_mark_eV": -0.9}, "Zn 3d": {"electrons_per_atom": 10.0, "centre_eV": -7.24, "lower_mark_eV": -7.7, "upper_mark_eV": -6.9}}, "states_at_the_fermi_level_per_eV_per_atom": 0.55, "mean_states_per_eV_per_atom_in_ranges_from_the_fermi_level": {"−1.5 to 0 eV": 0.71, "−0.3 to 0 eV": 0.52, "0 to 0.3 eV": 0.48, "0 to 1.5 eV": 0.48}, "shares_at_the_fermi_level_percent": {"La 5d": 31, "Ru 4d": 24, "La 4f": 4, "Zn 3d": 1, "the rest": 40}, "states_at_the_fermi_level_per_eV_per_atom_of_its_element": {"La 5d": 0.69, "La 4f": 0.087, "Ru 4d": 0.52, "Zn 3d": 0.01}}, "ground_state": {"method": "r²SCAN", "program": "our DFT code", "energy_above_hull_meV_per_atom": 28, "magnetic_order": "none"}, "notes_on_the_results": {"notes": ["Within 1.5 eV of the Fermi level the density of states, per eV and atom and averaged over about 0.1 eV, is highest (1.07) at −1.25 eV. It stays above half of that from −2.93 to −0.68 eV, which reaches beyond those 1.5 eV. Within 1.5 eV of the Fermi level it is lowest (0.27) at +0.65 eV.", "The rest of the states lies in shells that aren't named, such as most elements' outer s, or in no orbital, as between the atoms. At the Fermi level it is so large that the named shells are a poor description. Most metals' empty p shells aren't projected on, so their neighbours' counts and shares take in part of that weight.", "The remaining notes are on the crystal's structure and ground state.", "The crystal lies 28 meV per atom above another structure of this formula, one built by analogy with a form of Ca₂LaRu, in space group Pnma."]}, "run_times": {"this_property": ["Our DFT code, r²SCAN single point with density of states (8 atoms, 9×9×9 k-mesh, 16×16×16 k-mesh for the density of states): 33 s on 16 vCPUs (AMD EPYC)."]}}